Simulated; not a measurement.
{"formula": "PdAg2Au", "space_group": "I4/mmm", "property": "electric field gradients and quadrupole couplings", "method": {"name": "r²SCAN", "program": "our DFT code", "known_error": "These runs use's own PAW data, which differ from the ground state's."}, "notes": ["The gradients are for atoms at rest. Vzz is the tensor's principal value of largest size. A coupling is the size of eQVzz/h, for the isotope's tabulated quadrupole moment Q (Stone, IAEA, INDC(NDS)-0833, 2021).", "Spin–orbit coupling is left out, which can move the gradients at and beside Au. In our tests it moved some heavy elements' by next to nothing, and Bi's in Bi₂Se₃ by over half."], "caution": "Some of these results are doubtful; see the notes after them.", "structure": {"cell": {"a": 4.059, "c": 8.087}, "sites": [["Pd", "2a", 0, 0, 0], ["Ag", "4d", 0, 0.5, 0.25], ["Au", "2b", 0, 0, 0.5]], "relaxed_in": "r²SCAN", "starting_structure": "a calculated one from the Alexandria database"}, "values": {"sites": {"Pd": {"Vzz_1e21_V_per_m2": 1.69, "asymmetry": 0.0, "isotope": "105Pd", "quadrupole_coupling_size_MHz": 27.0, "highest_NQR_line_MHz": 8.1}, "Ag": {"Vzz_1e21_V_per_m2": -2.52, "asymmetry": 0.0}, "Au": {"Vzz_1e21_V_per_m2": 7.75, "asymmetry": 0.0, "Vzz_axis": "along c", "isotope": "197Au", "quadrupole_coupling_size_MHz": 102, "highest_NQR_line_MHz": 51.2}}}, "ground_state": {"method": "r²SCAN", "program": "our DFT code", "energy_above_hull_meV_per_atom": 0, "magnetic_order": "none"}, "notes_on_the_results": {"notes": ["By Löwdin's projections in our DFT code, Au's d orbitals hold 9.79 electrons, and dxy + dx²−y² − (dxz + dyz)/2 − dz² is 0.00, with z along the axis of Vzz. These counts move charge from anions to cations, so they compare only between sites with like neighbours, and to about 0.03 electron. A positive imbalance makes Vzz more positive, but uneven p orbitals, which aren't counted, often outweigh it.", "The gradient at Pd is what is left of large parts that cancel. In our repeats of gradients over 0.3 × 10²¹ V/m² that passed our other checks, our DFT code's and VASP's sizes differed by over a quarter at 3 of 36 sites of Pd.", "The gradient at Au is less sure than the known error says. Those of linear gold(I) were 11 to 38% too small, and those of square-planar gold(III) up to 1.9 mm/s off, most of all where the measured one is near zero.", "At Pd and Ag, a coarser mesh of k-points may change the gradient by up to a quarter, or by 0.04 × 10²¹ V/m² where it is small."]}, "run_times": {"this_property": ["Our DFT code, r²SCAN single point with electric field gradients (4 atoms, 16,000 k-points): 1.9 min on 4 vCPUs (Intel Xeon).", "Our DFT code, r²SCAN single point with electric field gradients on a coarser k-mesh as a check (4 atoms, 5,488 k-points): 36 s on 4 vCPUs (Intel Xeon).", "Our DFT code, r²SCAN single point (4 atoms, 3,200 k-points): 46 s on 4 vCPUs (Intel Xeon).", "Together these used 13 vCPU-minutes."]}}